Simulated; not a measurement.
{"formula": "TlPbMn2Cl8", "space_group": "P-3", "property": "band gap", "method": {"name": "HSE06, without phonons or spin–orbit coupling, but for the values that name the coupling", "program": "dft", "known_error": "In our tests on 44 magnetic insulators of 3d metals, HSE06 missed the measured gap, mostly an edge of absorption, by 0.7 eV on average, and was usually too wide."}, "notes": ["The least direct gap is taken within one spin.", "HSE06 can hold up moments and open a false gap in a compound that is really a metal, as many with one d electron or a mixed valence are.", "That is with the moments along c, and is only an estimate, since a magnet's band edges may be other states in the two methods.", "The remaining notes are on the crystal's structure and ground state.", "r²SCAN+U+rVV10 can choose the wrong magnetic order, or give one to a crystal that really has none."], "values": {"band_gap_eV": 0.6, "gap_type": "indirect", "valence_top_at": "M", "conduction_bottom_at": "Γ", "least_direct_gap_eV": 0.72, "least_direct_gap_at": "Γ", "band_gap_with_spin_orbit_eV": 0.61, "sizes_of_the_largest_moments_within_atomic_spheres_μB": {"Mn": 4.21, "Pb": 0.15}}, "structure": {"cell": {"a": 6.416, "c": 9.315}, "sites": [["Tl", "1a", 0, 0, 0], ["Pb", "1b", 0, 0, 0.5], ["Mn", "2d", "1/3", "2/3", 0.2384], ["Cl", "2d", "1/3", "2/3", -0.0063], ["Cl", "6g", -0.0205, 0.3227, 0.3173]], "relaxed_in": "r²SCAN+U+rVV10 (U = 1.7 eV on Mn)", "starting_structure": "a calculated one from the Alexandria database"}, "ground_state": {"method": "r²SCAN+U+rVV10", "program": "dft", "energy_above_hull_meV_per_atom": 148, "band_gap_eV": 0.2, "band_gap_with_spin_orbit_eV": 0.22, "magnetic_order": "ferromagnetic"}, "notes_on_the_results": {"notes": ["Both edges belong to the majority spin.", "The gap with spin–orbit coupling is HSE06's, plus the 0.01 eV that the coupling adds to the gap in r²SCAN+U+rVV10 on this structure.", "The coupling changes the ground state's gap by at most a third, and on average narrows its direct gaps by under a third of the least one, so the bands are taken not to be inverted by it."]}, "run_times": {"this_property": ["HSE06 single point with band energies, 3 runs (12 atoms, 24 k-points, spin-polarised): from 37 s (bands at 3 k-points) to 99 s (bands at 4 k-points) on 16 vCPUs (Intel Xeon), summing to 3.4 min.", "PBEsol+U single point, 2 runs (12 atoms, 9 k-points, spin-polarised): 9 to 12 s each on 4 vCPUs (Intel Xeon).", "PBEsol+U search for the lowest filling of the orbitals (12 atoms, 9 k-points, spin-polarised, light settings): 9 s on 4 vCPUs (Intel Xeon).", "Together these used 56 vCPU-minutes."]}}